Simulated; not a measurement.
{"formula": "HfTi2Ga4", "space_group": "I4/mmm", "property": "plasma frequency and Fermi velocity", "method": {"name": "r²SCAN", "program": "The DFT code and BoltzTraP2 26.3.1", "known_error": "In our tests on 28 metals, its plasma frequencies missed the measured ones by 13% in the median and were mostly too high, most of all in the magnets Fe and FeSn, at 1.7 and 2.6 times the measured."}, "notes": ["BoltzTraP2 interpolated the bands from 405 irreducible k-points. The sums over the Fermi surface are at 300 K, without spin–orbit coupling. The plasma frequency is Drude's, unscreened. All electrons are taken to have one mean free path λ, which isn't calculated. Correlations that make electrons heavier are left out."], "structure": {"cell": {"a": 6.493, "c": 5.429}, "sites": [["Hf", "2a", 0, 0, 0], ["Ti", "4d", 0, 0.5, 0.25], ["Ga", "8h", 0.3045, 0.3045, 0]], "relaxed_in": "r²SCAN", "starting_structure": "a calculated one from the Alexandria database"}, "values": {"plasma_frequency_eV": 3.96, "rms_fermi_velocity_1e5_m_per_s": 4.03, "resistivity_times_mean_free_path_1e-16_ohm_m2": 13.5, "lowest_plasma_frequency_eV": 3.33, "highest_plasma_frequency_eV": 5.0, "resistivity_times_mean_free_path_along_best_axis_1e-16_ohm_m2": 9.01, "resistivity_times_mean_free_path_along_worst_axis_1e-16_ohm_m2": 17.9}, "ground_state": {"method": "r²SCAN", "program": "dft", "energy_above_hull_meV_per_atom": 8, "magnetic_order": "none"}, "notes_on_the_results": {"notes": ["The plasma frequency is 3.33 eV in the ab plane and 5.00 along c, with a root mean square of 3.96. On their own k-mesh, these sums have 0.61 states per eV and atom at the Fermi level.", "The resistivity times λ is 17.9 × 10⁻¹⁶ Ω m² in the ab plane and 9.01 along c, with a harmonic mean of 13.5."]}, "run_times": {"this_property": ["r²SCAN single point with band energies, 2 runs (7 atoms, 360 k-points): 13 s (bands at 75 k-points) and 17 s (bands at 163 k-points) on 4 vCPUs (AMD EPYC).", "r²SCAN single point with band energies, 3 runs (7 atoms, 360 k-points): from 8 s to 12 s (both of those: bands at 320 k-points) on 16 vCPUs (AMD EPYC), summing to 31 s.", "BoltzTraP2, band interpolation and Boltzmann transport, 3 runs (7 atoms, 5 bands): from 4 s (75 irreducible k-points) to 6 s (405 irreducible k-points) on 4 vCPUs (Intel Xeon), summing to 15 s.", "Together these used 11 vCPU-minutes."]}}